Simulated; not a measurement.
{"formula": "Cu2MgSiSe4", "space_group": "Pmn2_1", "property": "surface energy and band edges", "of": {"face": "(1 1 0)", "termination": "MgSe, with CuSe at 0.39 Å beneath it as cut"}, "method": {"name": "r²SCAN on a slab, with HSE06 for the band edges that are marked so", "program": "dft", "known_error": "In our tests on ten faces, ionisation energies were on average 0.4 eV off in HSE06 and 0.8 in r²SCAN, and up to 1.1 and 1.7 too low (MgO), and seven faces' affinities 0.3 and 0.4 eV off on average, and up to 0.9 and 1.2; the surface energy is untested."}, "notes": ["The cut breaks 5.9 Cu–Se (2.42 to 2.44 Å) and 2.9 Mg–Se (2.61 Å) bonds per nm², for the two new faces together.", "The slab is bare and stoichiometric. A learned potential (PET-OMat) chose its cut and starting positions, from which r²SCAN relaxed it, with its middle held. A reconstruction may have been missed.", "The remaining notes are on the crystal's structure and ground state.", "r²SCAN puts Cu's and Ag's filled d levels too high, so such a compound's gap is typically 0.6 to 1.1 eV too narrow, and can close."], "caution": "Some of these results are doubtful; see the notes after them.", "structure": {"cell": {"a": 7.955, "b": 6.782, "c": 6.514}, "sites": [["Cu", "4b", 0.2475, 0.1769, 0], ["Mg", "2a", 0, 0.3461, 0.4891], ["Si", "2a", 0, 0.6764, 0.9915], ["Se", "2a", 0, 0.3532, 0.887], ["Se", "2a", 0, 0.6966, 0.3441], ["Se", "4b", 0.2315, 0.8408, 0.8679]], "relaxed_in": "r²SCAN", "starting_structure": "a measured one from the Crystallography Open Database", "slab": {"atoms": 48, "thickness_A": 15.5, "surface_cell": {"a": 6.51, "b": 10.45, "gamma": 90.0}}}, "values": {"surface_energy_J_per_m2": 0.3, "ionisation_energy_eV": 4.98, "electron_affinity_eV": 3.64, "ionisation_energy_hse06_eV": 5.59, "electron_affinity_hse06_eV": 3.49, "gap_at_face_eV": 1.34, "tensile_surface_stress_averaged_over_directions_N_per_m": -0.3, "outer_atoms_move_out_from_slab_middle_A": {"Se": 0.09, "Mg": -0.98}}, "ground_state": {"method": "r²SCAN", "program": "dft", "energy_above_hull_meV_per_atom": 14, "magnetic_order": "none"}, "notes_on_the_results": {"notes": ["Relaxing moves Mg atoms by up to 1.1 Å, so the values are of a face that has rearranged, and may no longer end as it was cut."]}, "run_times": {"this_property": ["The learned potential PET-OMat, first guess at the structure, which DFT may not use (16 atoms): 10 s on 4 vCPUs (AMD EPYC).", "The learned potential PET-OMat, screening and relaxations of candidate slabs, 3 runs (at most 128 atoms): from 1.9 min (1 face) to 8.0 min (15 faces) on 16 vCPUs (AMD EPYC), summing to 12 min.", "r²SCAN relaxation in a fixed cell, 6 runs (cell with vacuum): from 94 s (32 atoms, 6 k-points, 5 steps) to 17 min (96 atoms, 3 k-points, 5 steps) on 16 vCPUs (AMD EPYC), summing to 33 min.", "r²SCAN single point, 7 runs: from 32 s (16 atoms, 64 k-points) to 3.0 min (32 atoms, 8 k-points, cell with vacuum) on 4 vCPUs, summing to 9.4 min.", "r²SCAN single point, 5 runs (cell with vacuum): from 50 s (64 atoms, 2 k-points) to 11 min (96 atoms, 8 k-points) on 16 vCPUs (AMD EPYC), summing to 17 min.", "r²SCAN single point with band energies, 3 runs (cell with vacuum): from 3.1 min (48 atoms, 12 k-points, bands at 16 k-points) to 27 min (96 atoms, 8 k-points, bands at 14 k-points) on 16 vCPUs (AMD EPYC), summing to 34 min.", "r²SCAN single point with band energies, 2 runs (16 atoms, bands at 1 k-point): 24 s (24 k-points) and 41 s (54 k-points) on 4 vCPUs (Intel Xeon).", "HSE06 single point with band energies (16 atoms, 54 k-points, bands at 1 k-point): 8.7 min on 16 vCPUs (AMD EPYC).", "HSE06 single point, 2 runs (32 atoms, 4 k-points, cell with vacuum): 6.0 to 16 min each on 16 vCPUs (AMD EPYC).", "HSE06 single point (64 atoms, 2 k-points, cell with vacuum): 63 min on 32 vCPUs (AMD EPYC).", "Together these used 68 vCPU-hours.", "These runs were for 3 cuts of its faces together."]}}